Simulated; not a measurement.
{"formula": "FeCoPd3", "space_group": "P2_1/m", "property": "magnetocrystalline anisotropy and orbital moments", "method": {"name": "r²SCAN with spin–orbit coupling, in the projected form, by second variation, summed by tetrahedra, without the spins' canting", "program": "dft", "known_error": "On 20 ferromagnetic metals in our tests, given their measured structures and orders, it had the measured easy direction for 16 and the anisotropy constant within a factor of two for 10, but another order can reverse its sign. r²SCAN has no unique form for spins that can tilt. On 60 random magnets with small cells, in the DFT code but with smearing, older PAW data and coarser k-meshes, the spin–orbit part in its multicollinear form, which we trust less, differed from the projected form's by a median of 21%, and had the other sign for 6."}, "notes": ["The anisotropy field is 2K/M, the magnetic hardness is √(K/μ₀M²), and the bound on the energy product is for a coercivity as large as that field.", "The anisotropy is for 0 K, and includes the dipolar energy. We haven't tested the orbital moments against measurements.", "An element's sites are numbered as they come in the structure.", "The remaining notes are on the crystal's structure and ground state.", "r²SCAN puts the magnetic metals Cr, Fe and Co too low in energy beside many of their compounds, so one that has been made can seem unstable, most of all where that element is among its competing phases.", "r²SCAN can give a metal moments that are too large, or that the real one lacks, and can choose the wrong order."], "values": {"anisotropy_constant_MJ_per_m3": 1.09, "anisotropy_energy_meV_per_magnetic_atom": 0.23, "easy_axis": "b", "hard_axis": "[1 0 −0.21]", "direction_is_clear_of_the_k_point_error": true, "anisotropy_field_T": 2.6, "magnetic_hardness_parameter": 1.12, "bound_on_the_energy_product_kJ_per_m3": 217, "spin_magnetisation_T": 1.05, "orbital_moments_μB": {"spins along b": {"Fe": 0.069, "Co": 0.086, "Pd1": 0.039, "Pd2": 0.028, "Pd3": 0.026}, "spins along [0.89 0 1]": {"Fe": 0.057, "Co": 0.082, "Pd1": 0.028, "Pd2": 0.032, "Pd3": 0.027}}}, "structure": {"cell": {"a": 4.657, "b": 4.366, "c": 7.144, "beta": 108.83}, "sites": [["Fe", "2e", 0.2254, 0.25, 0.2962], ["Co", "2e", 0.613, 0.25, 0.0956], ["Pd", "2e", 0.0435, 0.25, 0.9049], ["Pd", "2e", 0.445, 0.25, 0.709], ["Pd", "2e", 0.8242, 0.25, 0.4894]], "relaxed_in": "r²SCAN", "starting_structure": "a calculated one from the Alexandria database"}, "ground_state": {"method": "r²SCAN", "program": "dft", "energy_above_hull_meV_per_atom": 62, "magnetic_order": "ferromagnetic"}, "notes_on_the_results": {"notes": ["Spin–orbit coupling is added to the collinear state by second variation. In r²SCAN the spin moments within atomic spheres are Fe 3.43, Co 2.14, Pd1 0.32, Pd2 0.31, Pd3 0.29 μB. The magnetic atoms are taken to be those of Fe and Co.", "The easiest direction is b. Spins along [0.89 0 1] cost 0.234 meV per magnetic atom more, and along [1 0 −0.21], the hardest, 0.304. The barrier between the first two is K = 1.09 MJ/m³, to within about 0.11 from the k-points and how they are summed.", "In meV per magnetic atom, the energy along [0.89 0 1] less that along b is made of +0.191 from spin–orbit coupling in second variation with smearing, +0.048 from removing the smearing and −0.004 from the dipolar fields between the atoms (without a sample's shape). Half the change in each element's spin–orbit energy is Fe +0.056, Co +0.039, Pd +0.089. That splits what two elements cause together equally between them, and would add up to the first part if second order were exact.", "Orbital moments are means over a site's atoms, projected on orthogonalised (Löwdin) atomic orbitals, in second variation, and positive where parallel to the atom's spin.", "The dipolar part is summed over the spin density of the run without spin–orbit coupling. It leaves out each atom's field on itself, taking an atom to be all the points that lie nearest to it. With touching spheres as the atoms, it would be −0.005 meV per magnetic atom, in place of −0.004.", "In its projected form, r²SCAN sees the spin density only along the direction that is being tested, so a tilt of the spins away from that direction has no exchange field. Symmetry lets the spins cant when they lie along some of these directions. The projected form leaves out the energy of that canting, which can exceed the whole anisotropy, and reverse its sign.", "The finest k-mesh has 7,776 points. The directions' energies are summed on it by tetrahedra, which have no smearing but converge more slowly with the k-mesh. The density, the spin and orbital moments and the elements' shares have a Gaussian smearing of 0.1 eV. The PAW data and the cutoff, of 561 eV, are the defaults of the DFT code."]}, "run_times": {"this_property": ["r²SCAN single point (10 atoms, 288 k-points, spin-polarised): 52 s on 8 vCPUs (Intel Xeon).", "NumPy and SciPy, dipolar sum over the spin density: 6 s on 8 vCPUs (Intel Xeon).", "r²SCAN single point with force-theorem magnetic anisotropy, continued from the converged state, 2 runs (10 atoms, 288 k-points, spin-polarised): 6.9 min (2,304-point k-mesh for the non-self-consistent bands) and 13 min (7,776-point k-mesh for the non-self-consistent bands) on 8 vCPUs (Intel Xeon).", "Together these used 2.8 vCPU-hours."]}}